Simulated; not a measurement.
{"formula": "Pd2Au6Sn", "space_group": "P4_2/mnm", "property": "electric field gradients and quadrupole couplings", "method": {"name": "r²SCAN", "program": "our DFT code", "known_error": "These runs use's own PAW data, which differ from the ground state's."}, "notes": ["The gradients are for atoms at rest. Vzz is the tensor's principal value of largest size. A coupling is the size of eQVzz/h, for the isotope's tabulated quadrupole moment Q (Stone, IAEA, INDC(NDS)-0833, 2021). A site's number counts its element's sites in the structure's order.", "Spin–orbit coupling is left out, which can move the gradients at and beside Au and Sn. In our tests it moved some heavy elements' by next to nothing, and Bi's in Bi₂Se₃ by over half."], "caution": "Some of these results are doubtful; see the notes after them.", "structure": {"cell": {"a": 8.672, "c": 4.153}, "sites": [["Pd", "4f", 0.3605, 0.3605, 0], ["Au", "4g", 0.3093, 0.6907, 0], ["Au", "8i", 0.0168, 0.3336, 0], ["Sn", "2a", 0, 0, 0]], "relaxed_in": "r²SCAN", "starting_structure": "a calculated one from the Alexandria database"}, "values": {"sites": {"Pd": {"Vzz_1e21_V_per_m2": -4.81, "asymmetry": 0.72, "isotope": "105Pd", "quadrupole_coupling_size_MHz": 76.7, "highest_NQR_line_MHz": 21.3}, "Au1": {"Vzz_1e21_V_per_m2": -5.53, "asymmetry": 0.29, "Vzz_axis": "at right angles to c", "isotope": "197Au", "quadrupole_coupling_size_MHz": 73.1, "highest_NQR_line_MHz": 37.1}, "Au2": {"Vzz_1e21_V_per_m2": 7.88, "asymmetry": 0.07, "Vzz_axis": "at right angles to c (along its bonds to Au and Sn)", "isotope": "197Au", "quadrupole_coupling_size_MHz": 104, "highest_NQR_line_MHz": 52.2}, "Sn": {"Vzz_1e21_V_per_m2": 15.3, "asymmetry": 0.49}}}, "ground_state": {"method": "r²SCAN", "program": "our DFT code", "energy_above_hull_meV_per_atom": 32, "magnetic_order": "none"}, "notes_on_the_results": {"notes": ["By Löwdin's projections in our DFT code, Au1's d orbitals hold 9.75 electrons, and dxy + dx²−y² − (dxz + dyz)/2 − dz² is 0.00, with z along the axis of Vzz; Au2's d orbitals hold 9.75 electrons, and dxy + dx²−y² − (dxz + dyz)/2 − dz² is +0.03, with z along the axis of Vzz. These counts move charge from anions to cations, so they compare only between sites with like neighbours, and to about 0.03 electron. A positive imbalance makes Vzz more positive, but uneven p orbitals, which aren't counted, often outweigh it.", "The gradient at Pd is what is left of large parts that cancel. In our repeats of gradients over 0.3 × 10²¹ V/m² that passed our other checks, our DFT code's and VASP's sizes differed by over a quarter at 3 of 36 sites of Pd.", "The gradient at Au1 and Au2 is less sure than the known error says. Those of linear gold(I) were 11 to 38% too small, and those of square-planar gold(III) up to 1.9 mm/s off, most of all where the measured one is near zero.", "At Pd and Sn, a coarser mesh of k-points may change the gradient by up to a quarter, or by 0.04 × 10²¹ V/m² where it is small."]}, "run_times": {"this_property": ["Our DFT code, r²SCAN single point with electric field gradients (18 atoms, 648 k-points): 2.6 min on 4 vCPUs (Intel Xeon).", "Our DFT code, r²SCAN single point with electric field gradients on a coarser k-mesh as a check (18 atoms, 256 k-points): 1.7 min on 4 vCPUs (Intel Xeon).", "Our DFT code, r²SCAN single point (18 atoms, 256 k-points): 96 s on 4 vCPUs (Intel Xeon).", "Together these used 24 vCPU-minutes."]}}